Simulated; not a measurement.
{"material": "monolayer ZrS₃ on Co(0001)", "family": "contacts to monolayer semiconductors", "design": {"channel": "ZrS3", "contact": "Co", "face": null}, "system": "monolayer ZrS₃ on Co(0001)", "channel": "ZrS₃", "contact": "Co", "contact_structure": "hcp", "contact_face": "(0001)", "method": "One unstrained sheet on a slab of the contact, relaxed in r²SCAN+rVV10 by our DFT code, with 0.1 eV of Gaussian smearing, from a structure that the learned potential PET-MAD had chosen and relaxed. The free sheet's HSE06 band edges, with spin–orbit shifts from r²SCAN in VASP, are placed by the electrostatic potential at the sheet's innermost atoms. The values are the cells' weighted mean.", "check_against_measurements": {"summary": "Against published spectra of 18 monolayers on clean conductors (such as those of Bruix et al.), hole barriers were 0.20 eV off (root mean square, and 0.64 at worst), and the change from one channel to another 0.13 eV off, while three monolayer transistors' electron barriers (Xing et al. and Liu et al.) were 0.16 to 0.63 eV under the calculated ones. The change from one contact to another is much less sure: in those spectra it was 0.23 eV off, no better than predicting no change (0.20), and in devices, mostly of thicker flakes that were calculated as one sheet, it was 0.34 eV off against 0.42, a gain that rests on one laboratory's series, with only 5 of 14 large calculated changes measured at half their size or more. One more measured contact gave no result, as its relaxation didn't settle. A later comparison, with one spectrum each of MoSSe, WSSe, PtTe₂, phosphorene, arsenene and PbI₂ (such as that of Sakano et al.), was worse: their hole barriers were 0.38 eV off (0.73 for phosphorene), and a change of channel 0.41 eV, against 0.73 for predicting none. Beyond those, only the dichalcogenides of Mo and W, PtSe₂, InSe and GaSe were compared. The other properties, the metallic compounds and most of the other contacts weren't.", "properties": {"electron barrier": {"bar": "missed, with an error of 0.23 eV in a change of contact in spectra, against 0.20 for predicting no change, though it met the bar in devices and, over all the spectra, for a change of channel", "least_change_taken_as_resolved": "0.45 eV"}, "hole barrier": {"bar": "missed, with an error of 0.23 eV in a change of contact in spectra, against 0.20 for predicting no change, though it met the bar in devices and, over all the spectra, for a change of channel", "least_change_taken_as_resolved": "0.45 eV"}}, "failed": {"a barrier's change between two contacts, against spectra": "an error in a change of 0.23 eV, against a bar of 0.40 and 0.20 for predicting no change, though it beat that against devices"}}, "limits": "This is an ideal, clean and static contact to an undoped sheet, unlike a metal that is evaporated straight onto one. The free sheet's edges are moved rigidly, which leaves out the contact's screening of the gap and the mixing of their states. Barriers read from transistors can be far lower. Only pure Fe, Co and Ni have spin, and no charge density wave is looked for, though a contact's free top layer can relax into one. The sheet can shift one thin slab's work function by up to about 0.3 eV.", "caution": "Some of these results are doubtful; see the notes after them.", "definitions": "The electron barrier is the sheet's conduction edge less the Fermi level, and the hole barrier the Fermi level less its valence edge. The spacing is between the two facing planes of atoms. The work of separation parts the two without letting either relax.", "free_sheet": {"structure": "ZrSe₃ type", "lattice_A": [3.635, 5.155], "ionisation_energy_eV": 6.634, "electron_affinity_eV": 4.61}, "values": {"electron_barrier_eV": 0.153, "hole_barrier_eV": 1.871, "work_function_of_slab_underside_eV": 5.171, "vacuum_level_change_on_adding_sheet_eV": -0.345, "rigid_work_of_separation_J_per_m2": 2.383, "spacing_between_outer_planes_A": 1.937}, "cells": [{"contact_thickness": "5 planes", "contact_strains": [0.0167, -0.0439], "area_A2": 56.21, "weight": 0.5, "values": {"electron_barrier_eV": 0.139, "hole_barrier_eV": 1.885, "work_function_of_slab_underside_eV": 5.169, "vacuum_level_change_on_adding_sheet_eV": -0.354, "rigid_work_of_separation_J_per_m2": 2.436, "spacing_between_outer_planes_A": 1.935}, "largest_force_eV_per_A": 0.052, "structure_from_learned_potential": {"cell_A": [[3.635, 5.155, 0.0], [-7.269, 5.155, 0.0], [0.0, 0.0, 29.345]], "symbols": ["Zr", "Zr", "S", "S", "S", "S", "S", "S", "Zr", "Zr", "S", "S", "S", "S", "S", "S", "Zr", "Zr", "S", "S", "S", "S", "S", "S", "Co", "Co", "Co", "Co", "Co", "Co", "Co", "Co", "Co", "Co", "Co", "Co", "Co", "Co", "Co", "Co", "Co", "Co", "Co", "Co", "Co", "Co", "Co", "Co", "Co", "Co", "Co", "Co", "Co", "Co", "Co", "Co", "Co", "Co", "Co", "Co", "Co", "Co", "Co", "Co", "Co", "Co", "Co", "Co", "Co", "Co", "Co", "Co", "Co", "Co", "Co", "Co", "Co", "Co", "Co"], "positions_A": [[-5.586, 11.486, 20.787], [-3.782, 14.038, 17.971], [-5.46, 12.585, 16.496], [-3.762, 12.523, 22.345], [-5.653, 15.238, 16.415], [-3.768, 15.597, 22.335], [-5.601, 14.052, 19.811], [-3.777, 16.636, 18.884], [-1.939, 6.334, 20.767], [-0.118, 8.905, 17.918], [-1.87, 7.744, 16.405], [-0.133, 7.362, 22.343], [-2.075, 10.403, 16.478], [-0.113, 10.457, 22.343], [-1.895, 8.929, 19.823], [-0.104, 11.5, 18.888], [-1.926, 11.498, 20.792], [-0.084, 14.105, 18.002], [-1.872, 12.87, 16.575], [-0.11, 12.532, 22.342], [-1.971, 15.279, 16.573], [-0.122, 15.606, 22.339], [-1.94, 14.071, 19.83], [-0.117, 16.649, 18.944], [0.064, -0.004, 14.785], [-0.324, 2.377, 14.787], [-2.617, 3.355, 14.878], [-4.903, 4.162, 14.884], [1.686, 3.763, 14.803], [-0.61, 4.717, 14.751], [-2.964, 5.661, 14.662], [-5.256, 6.562, 14.794], [1.369, 6.118, 14.793], [-0.922, 7.009, 14.659], [-3.281, 7.957, 14.744], [-0.881, 1.093, 12.805], [-1.212, 3.436, 12.805], [-3.524, 4.374, 12.805], [-5.838, 5.311, 12.805], [0.771, 4.842, 12.805], [-1.542, 5.78, 12.805], [-3.855, 6.717, 12.805], [1.101, 2.499, 12.805], [0.441, 7.186, 12.805], [-1.872, 8.123, 12.805], [-4.185, 9.06, 12.805], [0.0, 0.0, 10.86], [-0.33, 2.343, 10.86], [-2.643, 3.28, 10.86], [-4.956, 4.218, 10.86], [1.652, 3.749, 10.86], [-0.661, 4.686, 10.86], [-2.974, 5.623, 10.86], [-5.287, 6.561, 10.86], [1.322, 6.092, 10.86], [-0.991, 7.029, 10.86], [-3.304, 7.966, 10.86], [-0.881, 1.093, 8.903], [-1.212, 3.436, 8.903], [-3.524, 4.374, 8.903], [-5.838, 5.311, 8.903], [0.771, 4.842, 8.903], [-1.542, 5.78, 8.903], [-3.855, 6.717, 8.903], [1.101, 2.499, 8.903], [0.441, 7.186, 8.903], [-1.872, 8.123, 8.903], [-4.185, 9.06, 8.903], [0.0, 0.0, 7.0], [-0.33, 2.343, 7.0], [-2.643, 3.28, 7.0], [-4.956, 4.218, 7.0], [1.652, 3.749, 7.0], [-0.661, 4.686, 7.0], [-2.974, 5.623, 7.0], [-5.287, 6.561, 7.0], [1.322, 6.092, 7.0], [-0.991, 7.029, 7.0], [-3.304, 7.966, 7.0]]}, "structure_after_dft": {"cell_A": [[3.635, 5.155, 0.0], [-7.269, 5.155, 0.0], [0.0, 0.0, 29.345]], "symbols": ["Zr", "Zr", "S", "S", "S", "S", "S", "S", "Zr", "Zr", "S", "S", "S", "S", "S", "S", "Zr", "Zr", "S", "S", "S", "S", "S", "S", "Co", "Co", "Co", "Co", "Co", "Co", "Co", "Co", "Co", "Co", "Co", "Co", "Co", "Co", "Co", "Co", "Co", "Co", "Co", "Co", "Co", "Co", "Co", "Co", "Co", "Co", "Co", "Co", "Co", "Co", "Co", "Co", "Co", "Co", "Co", "Co", "Co", "Co", "Co", "Co", "Co", "Co", "Co", "Co", "Co", "Co", "Co", "Co", "Co", "Co", "Co", "Co", "Co", "Co", "Co"], "positions_A": [[-5.81, 11.297, 21.013], [-3.991, 13.844, 18.222], [-5.67, 12.5, 16.714], [-3.985, 12.336, 22.576], [-5.795, 15.119, 16.668], [-3.988, 15.414, 22.574], [-5.823, 13.877, 20.068], [-3.987, 16.458, 19.132], [-2.154, 6.151, 21.002], [-0.342, 8.753, 18.132], [-2.14, 7.527, 16.708], [-0.349, 7.18, 22.582], [-2.224, 10.179, 16.847], [-0.335, 10.269, 22.579], [-2.138, 8.736, 20.064], [-0.327, 11.299, 19.146], [-2.159, 11.297, 21.025], [-0.328, 13.859, 18.198], [-2.19, 12.415, 16.81], [-0.336, 12.343, 22.57], [-2.188, 15.037, 16.822], [-0.352, 15.418, 22.584], [-2.154, 13.86, 20.086], [-0.359, 16.439, 19.186], [0.093, 0.043, 14.764], [-0.248, 2.396, 15.171], [-2.591, 3.382, 15.015], [-4.901, 4.298, 14.883], [1.717, 3.838, 14.776], [-0.594, 4.751, 14.75], [-2.917, 5.688, 14.711], [-5.225, 6.668, 14.703], [1.399, 6.17, 14.806], [-0.932, 7.13, 14.74], [-3.24, 8.007, 14.772], [-0.881, 1.093, 12.817], [-1.212, 3.436, 12.817], [-3.524, 4.374, 12.817], [-5.838, 5.311, 12.817], [0.771, 4.842, 12.817], [-1.542, 5.78, 12.817], [-3.855, 6.717, 12.817], [1.101, 2.499, 12.817], [0.441, 7.186, 12.817], [-1.872, 8.123, 12.817], [-4.185, 9.06, 12.817], [0.0, 0.0, 10.799], [-0.33, 2.343, 10.799], [-2.643, 3.28, 10.799], [-4.956, 4.218, 10.799], [1.652, 3.749, 10.799], [-0.661, 4.686, 10.799], [-2.974, 5.623, 10.799], [-5.287, 6.561, 10.799], [1.322, 6.092, 10.799], [-0.991, 7.029, 10.799], [-3.304, 7.966, 10.799], [-0.881, 1.093, 8.747], [-1.212, 3.436, 8.747], [-3.524, 4.374, 8.747], [-5.838, 5.311, 8.747], [0.771, 4.842, 8.747], [-1.542, 5.78, 8.747], [-3.855, 6.717, 8.747], [1.101, 2.499, 8.747], [0.441, 7.186, 8.747], [-1.872, 8.123, 8.747], [-4.185, 9.06, 8.747], [0.0, 0.0, 6.792], [-0.33, 2.343, 6.792], [-2.643, 3.28, 6.792], [-4.956, 4.218, 6.792], [1.652, 3.749, 6.792], [-0.661, 4.686, 6.792], [-2.974, 5.623, 6.792], [-5.287, 6.561, 6.792], [1.322, 6.092, 6.792], [-0.991, 7.029, 6.792], [-3.304, 7.966, 6.792]]}}, {"contact_thickness": "6 planes", "contact_strains": [0.0167, -0.0439], "area_A2": 56.21, "weight": 0.5, "values": {"electron_barrier_eV": 0.166, "hole_barrier_eV": 1.857, "work_function_of_slab_underside_eV": 5.172, "vacuum_level_change_on_adding_sheet_eV": -0.335, "rigid_work_of_separation_J_per_m2": 2.33, "spacing_between_outer_planes_A": 1.938}, "largest_force_eV_per_A": 0.036, "structure_from_learned_potential": {"cell_A": [[3.635, 5.155, 0.0], [-7.269, 5.155, 0.0], [0.0, 0.0, 31.295]], "symbols": ["Zr", "Zr", "S", "S", "S", "S", "S", "S", "Zr", "Zr", "S", "S", "S", "S", "S", "S", "Zr", "Zr", "S", "S", "S", "S", "S", "S", "Co", "Co", "Co", "Co", "Co", "Co", "Co", "Co", "Co", "Co", "Co", "Co", "Co", "Co", "Co", "Co", "Co", "Co", "Co", "Co", "Co", "Co", "Co", "Co", "Co", "Co", "Co", "Co", "Co", "Co", "Co", "Co", "Co", "Co", "Co", "Co", "Co", "Co", "Co", "Co", "Co", "Co", "Co", "Co", "Co", "Co", "Co", "Co", "Co", "Co", "Co", "Co", "Co", "Co", "Co", "Co", "Co", "Co", "Co", "Co", "Co", "Co", "Co", "Co", "Co", "Co"], "positions_A": [[-0.956, 9.609, 22.736], [0.842, 12.163, 19.921], [-0.834, 10.709, 18.444], [0.868, 10.65, 24.291], [-1.029, 13.364, 18.366], [0.862, 13.722, 24.286], [-0.975, 12.176, 21.763], [0.85, 14.761, 20.834], [2.69, 4.458, 22.718], [4.508, 7.03, 19.87], [2.756, 5.87, 18.354], [4.498, 5.487, 24.292], [2.554, 8.53, 18.427], [4.515, 8.583, 24.295], [2.729, 7.054, 21.771], [4.525, 9.625, 20.838], [2.703, 9.622, 22.74], [4.542, 12.231, 19.947], [2.751, 10.996, 18.523], [4.518, 10.658, 24.289], [2.65, 13.405, 18.521], [4.509, 13.733, 24.291], [2.688, 12.195, 21.776], [4.511, 14.774, 20.892], [0.068, -0.02, 16.608], [-0.278, 2.288, 16.834], [-2.578, 3.277, 16.734], [-4.91, 4.245, 16.74], [1.662, 3.787, 16.611], [-0.63, 4.689, 16.744], [-2.967, 5.658, 16.736], [-5.262, 6.636, 16.828], [1.344, 6.083, 16.694], [-0.958, 7.044, 16.751], [-3.254, 7.998, 16.7], [-0.881, 1.093, 14.754], [-1.212, 3.436, 14.754], [-3.524, 4.374, 14.754], [-5.838, 5.311, 14.754], [0.771, 4.842, 14.754], [-1.542, 5.78, 14.754], [-3.855, 6.717, 14.754], [1.101, 2.499, 14.754], [0.441, 7.186, 14.754], [-1.872, 8.123, 14.754], [-4.185, 9.06, 14.754], [0.0, 0.0, 12.809], [-0.33, 2.343, 12.809], [-2.643, 3.28, 12.809], [-4.956, 4.218, 12.809], [1.652, 3.749, 12.809], [-0.661, 4.686, 12.809], [-2.974, 5.623, 12.809], [-5.287, 6.561, 12.809], [1.322, 6.092, 12.809], [-0.991, 7.029, 12.809], [-3.304, 7.966, 12.809], [-0.881, 1.093, 10.861], [-1.212, 3.436, 10.861], [-3.524, 4.374, 10.861], [-5.838, 5.311, 10.861], [0.771, 4.842, 10.861], [-1.542, 5.78, 10.861], [-3.855, 6.717, 10.861], [1.101, 2.499, 10.861], [0.441, 7.186, 10.861], [-1.872, 8.123, 10.861], [-4.185, 9.06, 10.861], [0.0, 0.0, 8.902], [-0.33, 2.343, 8.902], [-2.643, 3.28, 8.902], [-4.956, 4.218, 8.902], [1.652, 3.749, 8.902], [-0.661, 4.686, 8.902], [-2.974, 5.623, 8.902], [-5.287, 6.561, 8.902], [1.322, 6.092, 8.902], [-0.991, 7.029, 8.902], [-3.304, 7.966, 8.902], [-0.881, 1.093, 7.0], [-1.212, 3.436, 7.0], [-3.524, 4.374, 7.0], [-5.838, 5.311, 7.0], [0.771, 4.842, 7.0], [-1.542, 5.78, 7.0], [-3.855, 6.717, 7.0], [1.101, 2.499, 7.0], [0.441, 7.186, 7.0], [-1.872, 8.123, 7.0], [-4.185, 9.06, 7.0]]}, "structure_after_dft": {"cell_A": [[3.635, 5.155, 0.0], [-7.269, 5.155, 0.0], [0.0, 0.0, 31.295]], "symbols": ["Zr", "Zr", "S", "S", "S", "S", "S", "S", "Zr", "Zr", "S", "S", "S", "S", "S", "S", "Zr", "Zr", "S", "S", "S", "S", "S", "S", "Co", "Co", "Co", "Co", "Co", "Co", "Co", "Co", "Co", "Co", "Co", "Co", "Co", "Co", "Co", "Co", "Co", "Co", "Co", "Co", "Co", "Co", "Co", "Co", "Co", "Co", "Co", "Co", "Co", "Co", "Co", "Co", "Co", "Co", "Co", "Co", "Co", "Co", "Co", "Co", "Co", "Co", "Co", "Co", "Co", "Co", "Co", "Co", "Co", "Co", "Co", "Co", "Co", "Co", "Co", "Co", "Co", "Co", "Co", "Co", "Co", "Co", "Co", "Co", "Co", "Co"], "positions_A": [[-1.029, 9.622, 22.989], [0.744, 12.185, 20.234], [-0.918, 10.737, 18.788], [0.802, 10.67, 24.538], [-1.009, 13.404, 18.625], [0.789, 13.738, 24.544], [-1.075, 12.199, 22.054], [0.775, 14.78, 21.114], [2.616, 4.479, 22.976], [4.431, 7.06, 20.066], [2.662, 5.812, 18.637], [4.43, 5.502, 24.556], [2.54, 8.526, 18.753], [4.438, 8.609, 24.553], [2.656, 7.066, 22.029], [4.461, 9.637, 21.093], [2.632, 9.637, 22.98], [4.496, 12.221, 20.159], [2.607, 11.011, 18.768], [4.442, 10.683, 24.538], [2.572, 13.404, 18.803], [4.44, 13.754, 24.547], [2.635, 12.205, 22.046], [4.436, 14.779, 21.161], [0.063, 0.069, 16.691], [-0.278, 2.356, 16.941], [-2.569, 3.312, 16.778], [-4.89, 4.289, 16.748], [1.685, 3.783, 16.686], [-0.602, 4.729, 16.749], [-2.933, 5.683, 16.818], [-5.218, 6.646, 16.969], [1.367, 6.114, 16.75], [-0.92, 7.101, 16.822], [-3.253, 8.049, 16.744], [-0.881, 1.093, 14.818], [-1.212, 3.436, 14.818], [-3.524, 4.374, 14.818], [-5.838, 5.311, 14.818], [0.771, 4.842, 14.818], [-1.542, 5.78, 14.818], [-3.855, 6.717, 14.818], [1.101, 2.499, 14.818], [0.441, 7.186, 14.818], [-1.872, 8.123, 14.818], [-4.185, 9.06, 14.818], [0.0, 0.0, 12.747], [-0.33, 2.343, 12.747], [-2.643, 3.28, 12.747], [-4.956, 4.218, 12.747], [1.652, 3.749, 12.747], [-0.661, 4.686, 12.747], [-2.974, 5.623, 12.747], [-5.287, 6.561, 12.747], [1.322, 6.092, 12.747], [-0.991, 7.029, 12.747], [-3.304, 7.966, 12.747], [-0.881, 1.093, 10.768], [-1.212, 3.436, 10.768], [-3.524, 4.374, 10.768], [-5.838, 5.311, 10.768], [0.771, 4.842, 10.768], [-1.542, 5.78, 10.768], [-3.855, 6.717, 10.768], [1.101, 2.499, 10.768], [0.441, 7.186, 10.768], [-1.872, 8.123, 10.768], [-4.185, 9.06, 10.768], [0.0, 0.0, 8.69], [-0.33, 2.343, 8.69], [-2.643, 3.28, 8.69], [-4.956, 4.218, 8.69], [1.652, 3.749, 8.69], [-0.661, 4.686, 8.69], [-2.974, 5.623, 8.69], [-5.287, 6.561, 8.69], [1.322, 6.092, 8.69], [-0.991, 7.029, 8.69], [-3.304, 7.966, 8.69], [-0.881, 1.093, 6.746], [-1.212, 3.436, 6.746], [-3.524, 4.374, 6.746], [-5.838, 5.311, 6.746], [0.771, 4.842, 6.746], [-1.542, 5.78, 6.746], [-3.855, 6.717, 6.746], [1.101, 2.499, 6.746], [0.441, 7.186, 6.746], [-1.872, 8.123, 6.746], [-4.185, 9.06, 6.746]]}}], "notes_on_the_results": {"notes": ["in the slab's own method the sheet's conduction edge lies at −0.06 eV from the Fermi level, so with 0.1 eV of smearing electrons enter that band and hold the Fermi level there; the electron barrier uses HSE06's edge with its spin–orbit shift, which lies at +0.21 eV from that one", "a bond in the sheet has changed by over 10%, so the barriers only say where the free sheet's edges would lie"]}, "run_times": ["starting structure from the learned potential PET-MAD, 2 runs (79 to 90 atoms): 84 to 108 s each on 16 vCPUs (AMD EPYC).", "r²SCAN+rVV10 relaxation in our DFT code, 2 runs (79 to 90 atoms): 2,005 to 3,393 s each on 60 vCPUs (Intel Xeon).", "r²SCAN+rVV10 single point in our DFT code, 2 runs (79 to 90 atoms): 1,506 to 1,771 s each on 60 vCPUs (AMD EPYC, Intel Xeon).", "r²SCAN+rVV10 single points on the whole and its two parts in our DFT code, 2 runs (79 to 90 atoms): 963 to 1,099 s each on 60 vCPUs (Intel Xeon)."]}